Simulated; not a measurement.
{"material": "monolayer GeS on Rh(100)", "family": "contacts to monolayer semiconductors", "design": {"channel": "GeS", "contact": "Rh", "face": "(100)"}, "system": "monolayer GeS on Rh(100)", "channel": "GeS", "contact": "Rh", "contact_structure": "fcc", "contact_face": "(100)", "method": "One unstrained sheet on a slab of the contact, relaxed in r²SCAN+rVV10 by our DFT code, with 0.1 eV of Gaussian smearing, from a structure that the learned potential PET-MAD had chosen and relaxed. The free sheet's HSE06 band edges, with spin–orbit shifts from r²SCAN in VASP, are placed by the electrostatic potential at the sheet's innermost atoms. The values are the cells' weighted mean.", "check_against_measurements": {"summary": "Against published spectra of 18 monolayers on clean conductors (such as those of Bruix et al.), hole barriers were 0.20 eV off (root mean square, and 0.64 at worst), and the change from one channel to another 0.13 eV off, while three monolayer transistors' electron barriers (Xing et al. and Liu et al.) were 0.16 to 0.63 eV under the calculated ones. The change from one contact to another is much less sure: in those spectra it was 0.23 eV off, no better than predicting no change (0.20), and in devices, mostly of thicker flakes that were calculated as one sheet, it was 0.34 eV off against 0.42, a gain that rests on one laboratory's series, with only 5 of 14 large calculated changes measured at half their size or more. One more measured contact gave no result, as its relaxation didn't settle. A later comparison, with one spectrum each of MoSSe, WSSe, PtTe₂, phosphorene, arsenene and PbI₂ (such as that of Sakano et al.), was worse: their hole barriers were 0.38 eV off (0.73 for phosphorene), and a change of channel 0.41 eV, against 0.73 for predicting none. Beyond those, only the dichalcogenides of Mo and W, PtSe₂, InSe and GaSe were compared. The other properties, the metallic compounds and most of the other contacts weren't.", "properties": {"electron barrier": {"bar": "missed, with an error of 0.23 eV in a change of contact in spectra, against 0.20 for predicting no change, though it met the bar in devices and, over all the spectra, for a change of channel", "least_change_taken_as_resolved": "0.45 eV"}, "hole barrier": {"bar": "missed, with an error of 0.23 eV in a change of contact in spectra, against 0.20 for predicting no change, though it met the bar in devices and, over all the spectra, for a change of channel", "least_change_taken_as_resolved": "0.45 eV"}}, "failed": {"a barrier's change between two contacts, against spectra": "an error in a change of 0.23 eV, against a bar of 0.40 and 0.20 for predicting no change, though it beat that against devices"}}, "limits": "This is an ideal, clean and static contact to an undoped sheet, unlike a metal that is evaporated straight onto one. The free sheet's edges are moved rigidly, which leaves out the contact's screening of the gap and the mixing of their states. Barriers read from transistors can be far lower. Only pure Fe, Co and Ni have spin, and no charge density wave is looked for, though a contact's free top layer can relax into one. The sheet can shift one thin slab's work function by up to about 0.3 eV.", "caution": "Some of these results are doubtful; see the notes after them.", "definitions": "The electron barrier is the sheet's conduction edge less the Fermi level, and the hole barrier the Fermi level less its valence edge. The spacing is between the two facing planes of atoms. The work of separation parts the two without letting either relax.", "free_sheet": {"structure": "puckered", "lattice_A": [3.532, 4.607], "ionisation_energy_eV": 5.555, "electron_affinity_eV": 3.155}, "values": {"electron_barrier_eV": 0.657, "hole_barrier_eV": 1.743, "work_function_of_slab_underside_eV": 5.209, "vacuum_level_change_on_adding_sheet_eV": -1.15, "rigid_work_of_separation_J_per_m2": 4.262, "spacing_between_outer_planes_A": 1.623}, "cells": [{"contact_thickness": "5 planes", "contact_strains": [0.024, -0.0306], "area_A2": 113.91, "weight": 0.5, "values": {"electron_barrier_eV": 0.654, "hole_barrier_eV": 1.745, "work_function_of_slab_underside_eV": 5.214, "vacuum_level_change_on_adding_sheet_eV": -1.158, "rigid_work_of_separation_J_per_m2": 4.273, "spacing_between_outer_planes_A": 1.617}, "largest_force_eV_per_A": 0.014, "structure_from_learned_potential": {"cell_A": [[3.532, 4.607, 0.0], [-14.13, 13.82, 0.0], [0.0, 0.0, 26.342]], "symbols": ["Ge", "Ge", "S", "S", "Ge", "Ge", "S", "S", "Ge", "Ge", "S", "S", "Ge", "Ge", "S", "S", "Ge", "Ge", "S", "S", "Ge", "Ge", "S", "S", "Ge", "Ge", "S", "S", "Rh", "Rh", "Rh", "Rh", "Rh", "Rh", "Rh", "Rh", "Rh", "Rh", "Rh", "Rh", "Rh", "Rh", "Rh", "Rh", "Rh", "Rh", "Rh", "Rh", "Rh", "Rh", "Rh", "Rh", "Rh", "Rh", "Rh", "Rh", "Rh", "Rh", "Rh", "Rh", "Rh", "Rh", "Rh", "Rh", "Rh", "Rh", "Rh", "Rh", "Rh", "Rh", "Rh", "Rh", "Rh", "Rh", "Rh", "Rh", "Rh", "Rh", "Rh", "Rh", "Rh", "Rh", "Rh", "Rh", "Rh", "Rh", "Rh", "Rh", "Rh", "Rh", "Rh", "Rh", "Rh", "Rh", "Rh", "Rh", "Rh", "Rh", "Rh", "Rh", "Rh", "Rh", "Rh", "Rh", "Rh", "Rh", "Rh", "Rh"], "positions_A": [[-17.09, 24.466, 16.594], [-15.538, 27.1, 18.987], [-17.34, 25.508, 18.724], [-15.593, 27.853, 16.737], [-14.162, 20.661, 16.159], [-11.912, 22.563, 18.316], [-13.777, 20.679, 18.397], [-11.41, 22.46, 15.926], [-13.631, 25.584, 16.158], [-11.855, 26.892, 19.205], [-13.698, 25.584, 18.505], [-11.685, 27.912, 17.091], [-9.74, 16.564, 16.208], [-8.193, 17.984, 19.342], [-9.961, 16.619, 18.599], [-7.928, 18.952, 17.194], [-9.765, 20.097, 16.665], [-8.228, 22.754, 19.01], [-10.056, 21.166, 18.785], [-8.177, 23.407, 16.705], [-7.47, 11.266, 16.216], [-5.068, 13.144, 18.305], [-6.817, 11.42, 18.424], [-4.747, 12.998, 15.89], [-6.861, 16.003, 16.368], [-4.792, 17.773, 19.161], [-6.624, 16.304, 18.739], [-4.823, 18.679, 16.998], [0.967, 5.14, 14.824], [0.455, 2.573, 14.558], [0.059, -0.065, 14.643], [-1.299, 8.465, 15.01], [-1.742, 5.757, 14.714], [-2.238, 3.164, 14.459], [-3.928, 8.922, 14.69], [-4.45, 6.341, 14.443], [-6.21, 12.131, 14.449], [-6.534, 9.516, 14.87], [-7.051, 6.94, 14.53], [-8.384, 15.306, 14.444], [-8.794, 12.856, 15.067], [-9.224, 10.147, 14.699], [-11.084, 15.755, 14.461], [-11.463, 13.241, 15.203], [-1.104, 1.584, 12.651], [1.987, 3.599, 12.651], [-12.584, 14.828, 12.651], [-3.312, 4.751, 12.651], [-0.221, 6.766, 12.651], [-0.662, 4.175, 12.651], [-2.429, 9.933, 12.651], [-2.87, 7.342, 12.651], [-8.169, 8.494, 12.651], [-5.078, 10.509, 12.651], [-5.52, 7.918, 12.651], [-10.377, 11.661, 12.651], [-7.286, 13.676, 12.651], [-7.727, 11.085, 12.651], [-9.494, 16.843, 12.651], [-9.935, 14.252, 12.651], [0.442, 2.591, 10.75], [-14.13, 13.82, 10.75], [-11.039, 15.836, 10.75], [-1.766, 5.758, 10.75], [-2.208, 3.167, 10.75], [0.883, 5.182, 10.75], [-4.416, 6.334, 10.75], [-1.325, 8.35, 10.75], [-6.623, 9.501, 10.75], [-7.065, 6.91, 10.75], [-3.974, 8.926, 10.75], [-8.831, 12.668, 10.75], [-9.273, 10.077, 10.75], [-6.182, 12.093, 10.75], [-11.481, 13.244, 10.75], [-8.39, 15.26, 10.75], [1.987, 3.599, 8.832], [-12.584, 14.828, 8.832], [-9.494, 16.843, 8.832], [-0.221, 6.766, 8.832], [-0.662, 4.175, 8.832], [-1.104, 1.584, 8.832], [-2.87, 7.342, 8.832], [-3.312, 4.751, 8.832], [-5.078, 10.509, 8.832], [-5.52, 7.918, 8.832], [-2.429, 9.933, 8.832], [-7.286, 13.676, 8.832], [-7.727, 11.085, 8.832], [-8.169, 8.494, 8.832], [-9.935, 14.252, 8.832], [-10.377, 11.661, 8.832], [0.0, 0.0, 7.0], [-11.039, 15.836, 7.0], [-11.481, 13.244, 7.0], [-2.208, 3.167, 7.0], [0.883, 5.182, 7.0], [0.442, 2.591, 7.0], [-1.325, 8.35, 7.0], [-1.766, 5.758, 7.0], [-7.065, 6.91, 7.0], [-3.974, 8.926, 7.0], [-4.416, 6.334, 7.0], [-9.273, 10.077, 7.0], [-6.182, 12.093, 7.0], [-6.623, 9.501, 7.0], [-8.39, 15.26, 7.0], [-8.831, 12.668, 7.0]]}, "structure_after_dft": {"cell_A": [[3.532, 4.607, 0.0], [-14.13, 13.82, 0.0], [0.0, 0.0, 26.342]], "symbols": ["Ge", "Ge", "S", "S", "Ge", "Ge", "S", "S", "Ge", "Ge", "S", "S", "Ge", "Ge", "S", "S", "Ge", "Ge", "S", "S", "Ge", "Ge", "S", "S", "Ge", "Ge", "S", "S", "Rh", "Rh", "Rh", "Rh", "Rh", "Rh", "Rh", "Rh", "Rh", "Rh", "Rh", "Rh", "Rh", "Rh", "Rh", "Rh", "Rh", "Rh", "Rh", "Rh", "Rh", "Rh", "Rh", "Rh", "Rh", "Rh", "Rh", "Rh", "Rh", "Rh", "Rh", "Rh", "Rh", "Rh", "Rh", "Rh", "Rh", "Rh", "Rh", "Rh", "Rh", "Rh", "Rh", "Rh", "Rh", "Rh", "Rh", "Rh", "Rh", "Rh", "Rh", "Rh", "Rh", "Rh", "Rh", "Rh", "Rh", "Rh", "Rh", "Rh", "Rh", "Rh", "Rh", "Rh", "Rh", "Rh", "Rh", "Rh", "Rh", "Rh", "Rh", "Rh", "Rh", "Rh", "Rh", "Rh", "Rh", "Rh", "Rh", "Rh"], "positions_A": [[-16.996, 24.378, 16.504], [-15.509, 27.062, 18.953], [-17.284, 25.427, 18.648], [-15.601, 27.892, 16.74], [-14.16, 20.642, 16.142], [-11.848, 22.505, 18.345], [-13.682, 20.702, 18.395], [-11.391, 22.445, 15.896], [-13.608, 25.571, 16.134], [-11.832, 26.864, 19.2], [-13.667, 25.552, 18.495], [-11.592, 27.902, 17.089], [-9.691, 16.586, 16.139], [-8.158, 17.947, 19.296], [-9.914, 16.586, 18.529], [-7.835, 18.967, 17.165], [-9.696, 20.011, 16.596], [-8.17, 22.712, 18.964], [-10.004, 21.103, 18.733], [-8.188, 23.462, 16.709], [-7.466, 11.234, 16.212], [-4.995, 13.07, 18.322], [-6.751, 11.398, 18.438], [-4.727, 12.986, 15.861], [-6.836, 15.964, 16.342], [-4.755, 17.73, 19.129], [-6.581, 16.273, 18.723], [-4.76, 18.667, 16.976], [0.917, 5.151, 14.757], [0.455, 2.58, 14.556], [0.066, -0.071, 14.688], [-1.283, 8.437, 14.994], [-1.758, 5.733, 14.686], [-2.24, 3.159, 14.454], [-3.915, 8.914, 14.74], [-4.449, 6.333, 14.441], [-6.198, 12.111, 14.454], [-6.578, 9.515, 14.811], [-7.057, 6.937, 14.52], [-8.388, 15.28, 14.437], [-8.764, 12.801, 15.056], [-9.247, 10.111, 14.647], [-11.081, 15.755, 14.447], [-11.419, 13.226, 15.169], [-1.104, 1.584, 12.656], [1.987, 3.599, 12.656], [-12.584, 14.828, 12.656], [-3.312, 4.751, 12.656], [-0.221, 6.766, 12.656], [-0.662, 4.175, 12.656], [-2.429, 9.933, 12.656], [-2.87, 7.342, 12.656], [-8.169, 8.494, 12.656], [-5.078, 10.509, 12.656], [-5.52, 7.918, 12.656], [-10.377, 11.661, 12.656], [-7.286, 13.676, 12.656], [-7.727, 11.085, 12.656], [-9.494, 16.843, 12.656], [-9.935, 14.252, 12.656], [0.442, 2.591, 10.764], [-14.13, 13.82, 10.764], [-11.039, 15.836, 10.764], [-1.766, 5.758, 10.764], [-2.208, 3.167, 10.764], [0.883, 5.182, 10.764], [-4.416, 6.334, 10.764], [-1.325, 8.35, 10.764], [-6.623, 9.501, 10.764], [-7.065, 6.91, 10.764], [-3.974, 8.926, 10.764], [-8.831, 12.668, 10.764], [-9.273, 10.077, 10.764], [-6.182, 12.093, 10.764], [-11.481, 13.244, 10.764], [-8.39, 15.26, 10.764], [1.987, 3.599, 8.854], [-12.584, 14.828, 8.854], [-9.494, 16.843, 8.854], [-0.221, 6.766, 8.854], [-0.662, 4.175, 8.854], [-1.104, 1.584, 8.854], [-2.87, 7.342, 8.854], [-3.312, 4.751, 8.854], [-5.078, 10.509, 8.854], [-5.52, 7.918, 8.854], [-2.429, 9.933, 8.854], [-7.286, 13.676, 8.854], [-7.727, 11.085, 8.854], [-8.169, 8.494, 8.854], [-9.935, 14.252, 8.854], [-10.377, 11.661, 8.854], [0.0, 0.0, 7.021], [-11.039, 15.836, 7.021], [-11.481, 13.244, 7.021], [-2.208, 3.167, 7.021], [0.883, 5.182, 7.021], [0.442, 2.591, 7.021], [-1.325, 8.35, 7.021], [-1.766, 5.758, 7.021], [-7.065, 6.91, 7.021], [-3.974, 8.926, 7.021], [-4.416, 6.334, 7.021], [-9.273, 10.077, 7.021], [-6.182, 12.093, 7.021], [-6.623, 9.501, 7.021], [-8.39, 15.26, 7.021], [-8.831, 12.668, 7.021]]}}, {"contact_thickness": "6 planes", "contact_strains": [0.024, -0.0306], "area_A2": 113.91, "weight": 0.5, "values": {"electron_barrier_eV": 0.66, "hole_barrier_eV": 1.74, "work_function_of_slab_underside_eV": 5.204, "vacuum_level_change_on_adding_sheet_eV": -1.141, "rigid_work_of_separation_J_per_m2": 4.252, "spacing_between_outer_planes_A": 1.628}, "largest_force_eV_per_A": 0.035, "structure_from_learned_potential": {"cell_A": [[3.532, 4.607, 0.0], [-14.13, 13.82, 0.0], [0.0, 0.0, 28.259]], "symbols": ["Ge", "Ge", "S", "S", "Ge", "Ge", "S", "S", "Ge", "Ge", "S", "S", "Ge", "Ge", "S", "S", "Ge", "Ge", "S", "S", "Ge", "Ge", "S", "S", "Ge", "Ge", "S", "S", "Rh", "Rh", "Rh", "Rh", "Rh", "Rh", "Rh", "Rh", "Rh", "Rh", "Rh", "Rh", "Rh", "Rh", "Rh", "Rh", "Rh", "Rh", "Rh", "Rh", "Rh", "Rh", "Rh", "Rh", "Rh", "Rh", "Rh", "Rh", "Rh", "Rh", "Rh", "Rh", "Rh", "Rh", "Rh", "Rh", "Rh", "Rh", "Rh", "Rh", "Rh", "Rh", "Rh", "Rh", "Rh", "Rh", "Rh", "Rh", "Rh", "Rh", "Rh", "Rh", "Rh", "Rh", "Rh", "Rh", "Rh", "Rh", "Rh", "Rh", "Rh", "Rh", "Rh", "Rh", "Rh", "Rh", "Rh", "Rh", "Rh", "Rh", "Rh", "Rh", "Rh", "Rh", "Rh", "Rh", "Rh", "Rh", "Rh", "Rh", "Rh", "Rh", "Rh", "Rh", "Rh", "Rh", "Rh", "Rh", "Rh", "Rh", "Rh", "Rh", "Rh", "Rh", "Rh", "Rh"], "positions_A": [[-17.096, 24.469, 18.511], [-15.535, 27.097, 20.9], [-17.342, 25.509, 20.64], [-15.594, 27.852, 18.652], [-14.161, 20.662, 18.07], [-11.913, 22.562, 20.228], [-13.774, 20.687, 20.309], [-11.41, 22.459, 17.839], [-13.631, 25.585, 18.068], [-11.855, 26.899, 21.114], [-13.695, 25.584, 20.417], [-11.687, 27.914, 18.998], [-9.74, 16.558, 18.124], [-8.195, 17.983, 21.259], [-9.963, 16.617, 20.517], [-7.934, 18.952, 19.112], [-9.771, 20.092, 18.58], [-8.232, 22.748, 20.928], [-10.061, 21.16, 20.7], [-8.18, 23.4, 18.62], [-7.47, 11.27, 18.13], [-5.067, 13.15, 20.218], [-6.817, 11.428, 20.339], [-4.746, 13.001, 17.804], [-6.861, 16.002, 18.281], [-4.8, 17.776, 21.075], [-6.627, 16.302, 20.652], [-4.832, 18.682, 18.91], [0.966, 5.14, 16.736], [0.456, 2.571, 16.471], [0.06, -0.067, 16.555], [-1.299, 8.464, 16.917], [-1.742, 5.756, 16.626], [-2.237, 3.164, 16.371], [-3.928, 8.923, 16.602], [-4.451, 6.34, 16.356], [-6.209, 12.134, 16.362], [-6.535, 9.518, 16.783], [-7.05, 6.94, 16.444], [-8.382, 15.308, 16.356], [-8.795, 12.857, 16.978], [-9.223, 10.149, 16.612], [-11.083, 15.754, 16.374], [-11.465, 13.24, 17.12], [-1.104, 1.584, 14.565], [1.987, 3.599, 14.565], [-12.584, 14.828, 14.565], [-3.312, 4.751, 14.565], [-0.221, 6.766, 14.565], [-0.662, 4.175, 14.565], [-2.429, 9.933, 14.565], [-2.87, 7.342, 14.565], [-8.169, 8.494, 14.565], [-5.078, 10.509, 14.565], [-5.52, 7.918, 14.565], [-10.377, 11.661, 14.565], [-7.286, 13.676, 14.565], [-7.727, 11.085, 14.565], [-9.494, 16.843, 14.565], [-9.935, 14.252, 14.565], [0.442, 2.591, 12.668], [-14.13, 13.82, 12.668], [-11.039, 15.836, 12.668], [-1.766, 5.758, 12.668], [-2.208, 3.167, 12.668], [0.883, 5.182, 12.668], [-4.416, 6.334, 12.668], [-1.325, 8.35, 12.668], [-6.623, 9.501, 12.668], [-7.065, 6.91, 12.668], [-3.974, 8.926, 12.668], [-8.831, 12.668, 12.668], [-9.273, 10.077, 12.668], [-6.182, 12.093, 12.668], [-11.481, 13.244, 12.668], [-8.39, 15.26, 12.668], [1.987, 3.599, 10.747], [-12.584, 14.828, 10.747], [-9.494, 16.843, 10.747], [-0.221, 6.766, 10.747], [-0.662, 4.175, 10.747], [-1.104, 1.584, 10.747], [-2.87, 7.342, 10.747], [-3.312, 4.751, 10.747], [-5.078, 10.509, 10.747], [-5.52, 7.918, 10.747], [-2.429, 9.933, 10.747], [-7.286, 13.676, 10.747], [-7.727, 11.085, 10.747], [-8.169, 8.494, 10.747], [-9.935, 14.252, 10.747], [-10.377, 11.661, 10.747], [0.0, 0.0, 8.831], [-11.039, 15.836, 8.831], [-11.481, 13.244, 8.831], [-2.208, 3.167, 8.831], [0.883, 5.182, 8.831], [0.442, 2.591, 8.831], [-1.325, 8.35, 8.831], [-1.766, 5.758, 8.831], [-7.065, 6.91, 8.831], [-3.974, 8.926, 8.831], [-4.416, 6.334, 8.831], [-9.273, 10.077, 8.831], [-6.182, 12.093, 8.831], [-6.623, 9.501, 8.831], [-8.39, 15.26, 8.831], [-8.831, 12.668, 8.831], [-12.584, 14.828, 7.0], [-9.494, 16.843, 7.0], [-9.935, 14.252, 7.0], [-0.662, 4.175, 7.0], [-1.104, 1.584, 7.0], [1.987, 3.599, 7.0], [-3.312, 4.751, 7.0], [-0.221, 6.766, 7.0], [-5.52, 7.918, 7.0], [-2.429, 9.933, 7.0], [-2.87, 7.342, 7.0], [-7.727, 11.085, 7.0], [-8.169, 8.494, 7.0], [-5.078, 10.509, 7.0], [-10.377, 11.661, 7.0], [-7.286, 13.676, 7.0]]}, "structure_after_dft": {"cell_A": [[3.532, 4.607, 0.0], [-14.13, 13.82, 0.0], [0.0, 0.0, 28.259]], "symbols": ["Ge", "Ge", "S", "S", "Ge", "Ge", "S", "S", "Ge", "Ge", "S", "S", "Ge", "Ge", "S", "S", "Ge", "Ge", "S", "S", "Ge", "Ge", "S", "S", "Ge", "Ge", "S", "S", "Rh", "Rh", "Rh", "Rh", "Rh", "Rh", "Rh", "Rh", "Rh", "Rh", "Rh", "Rh", "Rh", "Rh", "Rh", "Rh", "Rh", "Rh", "Rh", "Rh", "Rh", "Rh", "Rh", "Rh", "Rh", "Rh", "Rh", "Rh", "Rh", "Rh", "Rh", "Rh", "Rh", "Rh", "Rh", "Rh", "Rh", "Rh", "Rh", "Rh", "Rh", "Rh", "Rh", "Rh", "Rh", "Rh", "Rh", "Rh", "Rh", "Rh", "Rh", "Rh", "Rh", "Rh", "Rh", "Rh", "Rh", "Rh", "Rh", "Rh", "Rh", "Rh", "Rh", "Rh", "Rh", "Rh", "Rh", "Rh", "Rh", "Rh", "Rh", "Rh", "Rh", "Rh", "Rh", "Rh", "Rh", "Rh", "Rh", "Rh", "Rh", "Rh", "Rh", "Rh", "Rh", "Rh", "Rh", "Rh", "Rh", "Rh", "Rh", "Rh", "Rh", "Rh", "Rh", "Rh"], "positions_A": [[-17.028, 24.403, 18.454], [-15.462, 27.066, 20.883], [-17.272, 25.472, 20.581], [-15.572, 27.898, 18.675], [-14.16, 20.641, 18.043], [-11.835, 22.508, 20.239], [-13.693, 20.689, 20.295], [-11.378, 22.45, 17.798], [-13.616, 25.572, 18.034], [-11.84, 26.842, 21.095], [-13.667, 25.519, 20.397], [-11.627, 27.897, 18.984], [-9.687, 16.593, 18.041], [-8.142, 17.946, 21.193], [-9.897, 16.578, 20.432], [-7.829, 18.964, 19.06], [-9.692, 20.018, 18.511], [-8.131, 22.717, 20.875], [-9.982, 21.123, 20.64], [-8.182, 23.483, 18.631], [-7.448, 11.227, 18.13], [-4.989, 13.105, 20.225], [-6.724, 11.418, 20.362], [-4.719, 12.993, 17.762], [-6.83, 15.965, 18.239], [-4.748, 17.736, 21.035], [-6.567, 16.273, 20.62], [-4.746, 18.667, 18.878], [0.909, 5.165, 16.621], [0.457, 2.581, 16.466], [0.051, -0.062, 16.607], [-1.29, 8.437, 16.893], [-1.76, 5.734, 16.589], [-2.237, 3.164, 16.364], [-3.933, 8.916, 16.634], [-4.447, 6.332, 16.344], [-6.196, 12.114, 16.364], [-6.588, 9.525, 16.681], [-7.051, 6.932, 16.439], [-8.39, 15.277, 16.35], [-8.752, 12.791, 16.966], [-9.247, 10.11, 16.537], [-11.075, 15.763, 16.349], [-11.414, 13.229, 17.059], [-1.104, 1.584, 14.558], [1.987, 3.599, 14.558], [-12.584, 14.828, 14.558], [-3.312, 4.751, 14.558], [-0.221, 6.766, 14.558], [-0.662, 4.175, 14.558], [-2.429, 9.933, 14.558], [-2.87, 7.342, 14.558], [-8.169, 8.494, 14.558], [-5.078, 10.509, 14.558], [-5.52, 7.918, 14.558], [-10.377, 11.661, 14.558], [-7.286, 13.676, 14.558], [-7.727, 11.085, 14.558], [-9.494, 16.843, 14.558], [-9.935, 14.252, 14.558], [0.442, 2.591, 12.683], [-14.13, 13.82, 12.683], [-11.039, 15.836, 12.683], [-1.766, 5.758, 12.683], [-2.208, 3.167, 12.683], [0.883, 5.182, 12.683], [-4.416, 6.334, 12.683], [-1.325, 8.35, 12.683], [-6.623, 9.501, 12.683], [-7.065, 6.91, 12.683], [-3.974, 8.926, 12.683], [-8.831, 12.668, 12.683], [-9.273, 10.077, 12.683], [-6.182, 12.093, 12.683], [-11.481, 13.244, 12.683], [-8.39, 15.26, 12.683], [1.987, 3.599, 10.768], [-12.584, 14.828, 10.768], [-9.494, 16.843, 10.768], [-0.221, 6.766, 10.768], [-0.662, 4.175, 10.768], [-1.104, 1.584, 10.768], [-2.87, 7.342, 10.768], [-3.312, 4.751, 10.768], [-5.078, 10.509, 10.768], [-5.52, 7.918, 10.768], [-2.429, 9.933, 10.768], [-7.286, 13.676, 10.768], [-7.727, 11.085, 10.768], [-8.169, 8.494, 10.768], [-9.935, 14.252, 10.768], [-10.377, 11.661, 10.768], [0.0, 0.0, 8.856], [-11.039, 15.836, 8.856], [-11.481, 13.244, 8.856], [-2.208, 3.167, 8.856], [0.883, 5.182, 8.856], [0.442, 2.591, 8.856], [-1.325, 8.35, 8.856], [-1.766, 5.758, 8.856], [-7.065, 6.91, 8.856], [-3.974, 8.926, 8.856], [-4.416, 6.334, 8.856], [-9.273, 10.077, 8.856], [-6.182, 12.093, 8.856], [-6.623, 9.501, 8.856], [-8.39, 15.26, 8.856], [-8.831, 12.668, 8.856], [-12.584, 14.828, 7.032], [-9.494, 16.843, 7.032], [-9.935, 14.252, 7.032], [-0.662, 4.175, 7.032], [-1.104, 1.584, 7.032], [1.987, 3.599, 7.032], [-3.312, 4.751, 7.032], [-0.221, 6.766, 7.032], [-5.52, 7.918, 7.032], [-2.429, 9.933, 7.032], [-2.87, 7.342, 7.032], [-7.727, 11.085, 7.032], [-8.169, 8.494, 7.032], [-5.078, 10.509, 7.032], [-10.377, 11.661, 7.032], [-7.286, 13.676, 7.032]]}}], "notes_on_the_results": {"notes": ["in the first cell, the contact's top atoms have rearranged, by up to 0.49 Å over the learned potential's relaxation and DFT's, while the slab's underside was held flat, so the barriers and the step in the vacuum level include any change that this makes in the contact", "in the second cell, the contact's top atoms have rearranged, by up to 0.48 Å over the learned potential's relaxation and DFT's, while the slab's underside was held flat, so the barriers and the step in the vacuum level include any change that this makes in the contact", "a bond in the sheet has changed by over 10%, so the barriers only say where the free sheet's edges would lie"]}, "run_times": ["starting structure from the learned potential PET-MAD, 2 runs (108 to 124 atoms): 173 to 221 s each on 16 vCPUs (AMD EPYC).", "r²SCAN+rVV10 relaxation in our DFT code, 2 runs (108 to 124 atoms): 1,371 to 2,284 s each on 60 vCPUs (Intel Xeon).", "r²SCAN+rVV10 single point in our DFT code, 2 runs (108 to 124 atoms): 319 to 425 s each on 60 vCPUs (AMD EPYC).", "r²SCAN+rVV10 single points on the whole and its two parts in our DFT code, 2 runs (108 to 124 atoms): 521 to 1,010 s each on 60 vCPUs (Intel Xeon)."]}